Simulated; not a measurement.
{"formula": "MgSi(BO3)2", "space_group": "R-3", "property": "electric field gradients and quadrupole couplings", "method": {"name": "r²SCAN", "program": "dft", "known_error": "In our tests on 74 crystals, 83 quadrupole couplings of various elements lay typically 10% from the measured ones, and within 25% four times in five, though small ones can be far off."}, "notes": ["The gradients are for atoms at rest. Vzz is the tensor's principal value of largest size. A coupling is the size of eQVzz/h, for the isotope's tabulated quadrupole moment Q (Stone, IAEA, INDC(NDS)-0833, 2021).", "The remaining notes are on the crystal's structure and ground state.", "The gap in r²SCAN is typically 20 to 30% too narrow, by our tests."], "caution": "Some of these results are doubtful; see the notes after them.", "structure": {"cell": {"a": 4.486, "c": 14.096}, "sites": [["Mg", "3a", 0, 0, 0], ["Si", "3b", 0, 0, 0.5], ["B", "6c", 0, 0, 0.2388], ["O", "18f", 0.0106, 0.3794, 0.9079]], "relaxed_in": "r²SCAN", "starting_structure": "a calculated one from the Alexandria database"}, "values": {"sites": {"Mg": {"Vzz_1e21_V_per_m2": -0.82, "asymmetry": 0.0, "isotope": "25Mg", "quadrupole_coupling_size_MHz": 3.96, "highest_NQR_line_MHz": 1.19}, "Si": {"Vzz_1e21_V_per_m2": -0.087, "asymmetry": 0.0}, "B": {"Vzz_1e21_V_per_m2": 2.92, "asymmetry": 0.0, "Vzz_axis": "along c", "isotope": "11B", "quadrupole_coupling_size_MHz": 2.87, "highest_NQR_line_MHz": 1.43}, "O": {"Vzz_1e21_V_per_m2": -8.43, "asymmetry": 0.89, "isotope": "17O", "quadrupole_coupling_size_MHz": 5.22, "highest_NQR_line_MHz": 1.41}}}, "ground_state": {"method": "r²SCAN", "program": "dft", "energy_above_hull_meV_per_atom": 61, "magnetic_order": "none"}, "notes_on_the_results": {"notes": ["By Löwdin's projections, B's p orbital along the axis of Vzz holds 0.49 electrons, and the two across it 0.64 each on average. These counts move charge from anions to cations, so they compare only between sites with like neighbours, and to about 0.03 electron. In our tests an imbalance of under 0.2 electron followed the gradient poorly.", "Where the asymmetry is near 1, Vzz's sign and axis say little."]}, "run_times": {"this_property": ["r²SCAN single point with electric field gradients (10 atoms, 675 k-points): 8 s on 4 vCPUs (AMD EPYC).", "r²SCAN single point (10 atoms, 675 k-points): 10 s on 4 vCPUs (AMD EPYC).", "Together these used 72 vCPU-seconds."]}}